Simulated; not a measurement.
{"formula": "Y5SnGe2", "space_group": "I4/mcm", "property": "electric field gradients and quadrupole couplings", "method": {"name": "r²SCAN", "program": "dft", "known_error": "In our tests on 74 crystals, none a known magnet or with a U, 83 quadrupole couplings lay typically 10% from the measured ones, but small ones can be far off, and in four salts with nearly degenerate d orbitals Fe's Mössbauer splittings were mostly 1.6 to 3 times too large."}, "notes": ["The gradients are for atoms at rest. Vzz is the tensor's principal value of largest size. A coupling is the size of eQVzz/h, for the isotope's tabulated quadrupole moment Q (Stone, IAEA, INDC(NDS)-0833, 2021). A site's number counts its element's sites in the structure's order.", "Spin–orbit coupling is left out, which can move the gradients at and beside Sn. In our tests it moved some heavy elements' by next to nothing, and Bi's in Bi₂Se₃ by over half.", "The gradients are those of the magnetic state, whose order, uneven filling of the orbitals or slight distortion can give a site a gradient or an asymmetry that the structure's symmetry forbids. Where it makes a site's atoms differ, the largest is given. An NQR line leaves out the hyperfine field of that order, which would split it."], "caution": "Some of these results are doubtful; see the notes after them.", "values": {"sites": {"Y1": {"Vzz_1e21_V_per_m2": 9.76, "asymmetry": 0.0}, "Y2": {"Vzz_1e21_V_per_m2": -3.78, "asymmetry": 0.36}, "Sn": {"Vzz_1e21_V_per_m2": -0.91, "asymmetry": 0.0}, "Ge": {"Vzz_1e21_V_per_m2": -3.34, "asymmetry": 0.82, "Vzz_axis": "at right angles to c", "isotope": "73Ge", "quadrupole_coupling_size_MHz": 15.8, "highest_NQR_line_MHz": 2.49}}}, "structure": {"cell": {"a": 7.9, "c": 13.57}, "sites": [["Y", "4c", 0, 0, 0], ["Y", "16l", 0.1559, 0.6559, 0.1411], ["Sn", "4a", 0, 0, 0.25], ["Ge", "8h", 0.3505, 0.8505, 0]], "relaxed_in": "r²SCAN", "starting_structure": "a calculated one from the Alexandria database"}, "ground_state": {"method": "r²SCAN", "program": "dft", "energy_above_hull_meV_per_atom": 31, "magnetic_order": "ferromagnetic", "kind_of_order_is_decided_in_this_method": false}, "notes_on_the_results": {"notes": ["By Löwdin's projections, Ge's p orbital along the axis of Vzz holds 1.16 electrons, and the two across it 1.08 each on average. These counts move charge from anions to cations, so they compare only between sites with like neighbours, and to about 0.03 electron. In our tests an imbalance of under 0.2 electron followed the gradient poorly.", "At Y1, Y2 and Sn, a coarser mesh of k-points may change the gradient by up to a quarter, or by 0.04 × 10²¹ V/m² where it is small.", "Where the asymmetry is near 1, Vzz's sign and axis say little.", "The remaining notes are on the crystal's structure and ground state.", "The magnetic order is undecided, since the lowest states are too close to rank with confidence. DFT often gives a metal weak moments that the real one lacks, so this one's may not be real."]}, "run_times": {"this_property": ["r²SCAN single point with electric field gradients, 2 runs (16 atoms, spin-polarised): 50 s (432 k-points) and 75 s (245 k-points) on 16 vCPUs.", "r²SCAN single point (16 atoms, 245 k-points, spin-polarised): 44 s on 16 vCPUs (AMD EPYC).", "Together these used 45 vCPU-minutes."]}}